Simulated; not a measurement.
{"formula": "NaAlSeS", "space_group": "Cc", "property": "electric field gradients and quadrupole couplings", "method": {"name": "r²SCAN", "program": "dft", "known_error": "In our tests on 74 crystals, 83 quadrupole couplings of various elements lay typically 10% from the measured ones, and within 25% four times in five, though small ones can be far off."}, "notes": ["The gradients are for atoms at rest. Vzz is the tensor's principal value of largest size. A coupling is the size of eQVzz/h, for the isotope's tabulated quadrupole moment Q (Stone, IAEA, INDC(NDS)-0833, 2021).", "The remaining notes are on the crystal's structure and ground state.", "The gap in r²SCAN is typically 20 to 30% too narrow, by our tests."], "caution": "Some of these results are doubtful; see the notes after them.", "values": {"sites": {"Na": {"Vzz_1e21_V_per_m2": 1.05, "asymmetry": 0.11, "isotope": "23Na", "quadrupole_coupling_size_MHz": 2.63, "highest_NQR_line_MHz": 1.32}, "Al": {"Vzz_1e21_V_per_m2": 1.18, "asymmetry": 0.08, "Vzz_axis": "at 70° to its shortest bond (to S)", "isotope": "27Al", "quadrupole_coupling_size_MHz": 4.17, "highest_NQR_line_MHz": 1.25}, "Se": {"Vzz_1e21_V_per_m2": 14.5, "asymmetry": 0.82}, "S": {"Vzz_1e21_V_per_m2": 6.36, "asymmetry": 0.75, "isotope": "33S", "quadrupole_coupling_size_MHz": 10.7, "highest_NQR_line_MHz": 5.81}}}, "structure": {"cell": {"a": 9.081, "b": 9.151, "c": 6.397, "beta": 133.08}, "sites": [["Na", "4a", 0, 0.1329, 0], ["Al", "4a", 0.014, 0.3807, 0.4935], ["Se", "4a", 0.1664, 0.1546, 0.7417], ["S", "4a", 0.103, 0.4103, 0.2421]], "relaxed_in": "r²SCAN", "starting_structure": "a calculated one from the Open Quantum Materials Database"}, "ground_state": {"method": "r²SCAN", "program": "dft", "energy_above_hull_meV_per_atom": 1, "magnetic_order": "none"}, "notes_on_the_results": {"notes": ["Among the atoms of Al, Vzz lies along 2 different directions.", "By Löwdin's projections, Al's p orbital along the axis of Vzz holds 0.53 electrons, and the two across it 0.55 each on average. These counts move charge from anions to cations, so they compare only between sites with like neighbours, and to about 0.03 electron. In our tests an imbalance of under 0.2 electron followed the gradient poorly.", "Where the asymmetry is near 1, Vzz's sign and axis say little."]}, "run_times": {"this_property": ["r²SCAN single point with electric field gradients (8 atoms, 192 k-points): 30 s on 4 vCPUs (Intel Xeon).", "r²SCAN single point (8 atoms, 192 k-points): 41 s on 4 vCPUs (Intel Xeon).", "Together these used 4.7 vCPU-minutes."]}}